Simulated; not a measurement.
{"formula": "PrHo3S6", "space_group": "P2_1/m", "property": "point defect", "of": {"defect": "Mg on Pr's site"}, "method": {"name": "r²SCAN supercell at one k-point, searched from several starting structures in PBEsol, corrected for its size, and set against HSE06's band edges", "program": "VASP 6.6.1, with our DFT code for the band edges and the permittivity, and pydefect 0.10.1 for the correction", "known_error": "Twenty-four acceptors' levels were 0.26 eV from measured ones on average, and mostly too deep; formation energies were 0.5 eV off for Schottky and Frenkel pairs, nearly all in halides, and a like calculation of neutral oxygen vacancies was 0.8 eV off."}, "notes": ["Charges from +1 to −1 were calculated, in a supercell of 60 atoms whose images lie 11.0 Å apart. There, at one mean-value k-point, away from Γ, VASP relaxed ten defect structures with PBEsol, and then, with r²SCAN, the best at each charge that the defect held. A relaxation stops, often at its first step in the second functional, once it is predicted to gain under 4 meV more in the first or 8 meV in the second, and that gain is counted. One that runs out of steps may have up to 50 meV left. The size correction (after Kumagai and Oba) uses a static permittivity of 14.3 to 17.0 by axis.", "This Mg has no valence electron left to give once the defect's charge is −1, so at +1 the further holes are on the host's atoms. Only the nearest neighbours are listed, so longer bonds may be left out.", "The remaining notes are on the crystal's structure and ground state.", "Pr and Ho are calculated as trivalent, with their 4f electrons held in the core, so those moments and levels are left out. Their PAW files are pslibrary's, regenerated with an added f projector that was set by agreement with VASP.", "The gap in r²SCAN is typically 20 to 30% too narrow, by our tests."], "caution": "Some of these results are doubtful; see the notes after them.", "structure": {"cell": {"a": 11.043, "b": 3.979, "c": 11.321, "beta": 108.8}, "sites": [["Pr", "2e", 0.0497, 0.25, 0.1954], ["Ho", "2e", 0.1615, 0.25, 0.5871], ["Ho", "2e", 0.4421, 0.25, 0.3328], ["Ho", "2e", 0.6797, 0.25, 0.0019], ["S", "2e", 0.1195, 0.25, 0.9635], ["S", "2e", 0.3943, 0.25, 0.558], ["S", "2e", 0.4778, 0.25, 0.1115], ["S", "2e", 0.7332, 0.25, 0.7715], ["S", "2e", 0.8024, 0.25, 0.2514], ["S", "2e", 0.918, 0.25, 0.5928]], "relaxed_in": "r²SCAN", "starting_structure": "a calculated one from the Materials Project"}, "values": {"host_band_gap_eV": 1.79, "stable_charges": [1, -1], "transition_levels": [{"charges": "+1/-1", "above_valence_band_eV": 0.47, "below_conduction_band_eV": 1.32}], "formation_energy_with_fermi_level_at_valence_band_top_eV": {"+1": 1.12, "-1": 2.05}, "formation_energy_with_fermi_level_in_mid_gap_eV": 1.15, "growth_for_these_energies": {"favours_the_defect": "most", "chemical_potentials_from_elements_at_0_K_eV": {"Mg": -3.35, "Pr": -6.13}, "in_equilibrium_with": ["elemental S", "solid Ho₂S₃ (structure by analogy)", "solid MgS from the Materials Project"]}}, "ground_state": {"method": "r²SCAN", "program": "our DFT code", "energy_above_hull_meV_per_atom": 0, "magnetic_order_without_4f_moments": "none"}, "notes_on_the_results": {"notes": ["Aligned by the mean electrostatic potential, HSE06's valence-band top lies 0.36 eV below r²SCAN's, and its conduction-band bottom 0.10 eV above r²SCAN's, whose gap is 1.33 eV with the supercell's settings. The 4f electrons of Pr and Ho are held in the core, so any band edge, level or trapping that they would bring is left out. Unless it is said below, a deep level stays put while those edges move, so its depth changes by that edge's shift.", "The level (+1/−1) takes more than one electron at once (negative U), and there the charge 0 lies 0.12 eV higher with its hole self-trapped (and its self-interaction taken out).", "At a charge of −1, it has 4 S at 2.51 to 2.83 Å, where Pr had 8 S at 2.92 to 3.05 Å (of which 4 S are now 3.40 to 3.61 Å away), and lies 0.7 Å off the site. At a charge of +1, it has 5 S at 2.47 to 3.12 Å, where Pr had 8 S at 2.92 to 3.05 Å (of which 3 S are now 3.29 to 3.99 Å away), and lies 0.8 Å off the site, and one S atom has moved 1.2 Å towards the defect's site, and two S have formed a bond of 2.11 Å.", "The following capture's numbers are only for information, and aren't settled, since one of its two states is never stable. At a charge of 0 the defect can capture an electron from the conduction-band bottom, which frees 1.45 eV. The atoms then move, by 5.8 amu^½ Å in mass-weighted distance, and give 0.78 eV to phonons, so the emission peaks at 0.66 eV. Of that relaxation, 0.19 eV is the correction for the cell's size, mostly for the ions' polarisation beyond it. The motion and its forces are only those within the cell. By the forces that set off that motion, the phonons' mean energy is 27 meV, and so the Huang–Rhys factor is 29. That makes the band 0.34 eV wide at half its height in the cold, and 0.50 eV at 300 K. The two states' parabolas cross 0.14 eV up, which is the classical barrier to capture without light. Any error in HSE06's gap passes into these energies. This capture is at the level (0/−1), 0.34 eV above the valence-band top and 1.45 eV below the conduction-band bottom. That isn't among the levels above, since the state at a charge of 0 misses being stable by 0.12 eV where it comes nearest. In that state the hole traps itself. It is shared by two S, which close from 3.52 to 2.91 Å and hold 45% and 21% of its orbital.", "With the Fermi level at the valence-band top, the formation energy is 1.71 eV at a charge of 0. By these runs that charge is never stable."]}, "run_times": {"this_property": ["Our DFT code, r²SCAN single point (20 atoms, 20 k-points): 22 s on 4 vCPUs (Intel Xeon).", "Our DFT code, HSE06 single point (20 atoms, 36 k-points): 8.8 min on 32 vCPUs (Intel Xeon).", "Our DFT code, r²SCAN single point with band energies (20 atoms, 48 k-points, bands at 4 k-points): 11 s on 16 vCPUs (Intel Xeon).", "Our DFT code, r²SCAN DFPT Γ-point phonons, permittivity and Born charges with their ground state (20 atoms, 48 k-points, 336-point k-mesh for the field's response in a reduced basis): 14 min on 16 vCPUs (AMD EPYC).", "pydefect, finite-size charge corrections, 18 runs: 2 to 3 s each on 4 vCPUs, summing to 43 s.", "Its runs, timed or not, include those on the perfect crystal, and any on an element, but not those behind its hull of competing phases."]}}